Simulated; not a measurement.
{"formula": "Sc2Mg2Ag3Zn", "space_group": "P-4m2", "property": "Bader charges", "method": {"name": "r²SCAN, with Bader's analysis of the density", "program": "our DFT code", "known_error": "In our tests on over 100 crystals, our DFT code's and VASP's mean charges of an element differed by 0.01 e in the median, and by about 0.3 e at most, in perchlorates, where our DFT code's match a calculation with all the electrons."}, "notes": ["Sites are numbered by element in the order of the structure's list, and are given only where an element's atoms differ by 0.05 e or more.", "A Bader charge is not an oxidation state: in a salt it's usually smaller, and in an alloy it also counts how the atoms share the space.", "Our own script averages the atoms' charges, and gives any maximum of the density on a bond between two like atoms of a non-metal or metalloid to those atoms.", "Electrons between the atoms, as in an electride, count as an atom's unless the density has a maximum there."], "structure": {"cell": {"a": 4.712, "c": 6.69}, "sites": [["Sc", "2g", 0, 0.5, 0.2545], ["Mg", "2g", 0, 0.5, 0.7483], ["Ag", "1a", 0, 0, 0], ["Ag", "1b", 0.5, 0.5, 0], ["Ag", "1c", 0.5, 0.5, 0.5], ["Zn", "1d", 0, 0, 0.5]], "relaxed_in": "r²SCAN", "starting_structure": "a calculated one from the Open Quantum Materials Database"}, "values": {"mean_charges_e": {"Sc": 1.51, "Mg": 1.53, "Ag": -1.59, "Zn": -1.33}, "charges_of_unlike_sites_e": {"Ag1": -1.56, "Ag2": -1.52, "Ag3": -1.69}, "mean_basin_volumes_Å3": {"Sc": 12.0, "Mg": 6.4, "Ag": 28.7, "Zn": 25.7}}, "ground_state": {"method": "r²SCAN", "program": "our DFT code", "energy_above_hull_meV_per_atom": 9, "magnetic_order": "none"}, "run_times": {"this_property": ["Our DFT code, r²SCAN single point with Bader charges (8 atoms, 576 k-points): 31 s on 4 vCPUs (AMD EPYC)."]}}